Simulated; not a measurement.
{"series": "O on the dangling bonds in a stack of SiO₂ on Si(001)", "what_changes": "the site", "about": "These values are gathered from the members' own records, and the series may have further members that aren't given here. A pair of members is compared in the methods that have both. The methods disagree on it if two put it in opposite orders, each by more than any stated margin, and it's otherwise too close to tell if one is within that margin. Signs are counted likewise. A percentage is null where the mean size is within the margin. Agreement between methods doesn't show that they're right.", "quantities": [{"quantity": "the binding energy against the free atoms or radicals, in eV, with the Fermi level at mid-gap in Si", "methods_and_checks": ["Plane-wave PAW DFT, with waves that fade out about a cutoff of 510 eV and end at 561, the one k-point (¼, ¼, ¼) and 0.01 eV of Gaussian smearing. The meta-GGA r²SCAN and the screened hybrid HSE06 each relaxed all the atoms, at a fixed lattice. The learned potential PET-MAD proposed the forms. Each defect is in its lowest held charge, and a group such as OH is whole unless a note says otherwise. A layer's band edges are calculated apart, in the same functional on a k-mesh, and lined up by the potential at its inner atoms. They are the bulk material's, and lack a thin layer's confinement, though a monolayer's are those of the lone sheet. A crystal's have r²SCAN's shift from spin–orbit coupling, which nothing else has, and a glass's lie in the tails of its bands. Against 10 measured activation energies of H₂'s reaction with dangling bonds and of the H's loss, with zero-point terms, HSE06 was 0.35 eV off on average (16% of their size). That missed our marks, but beat predicting no change between like cases. The others' mean misses were: HISS 0.36 eV (17%), r²SCAN 0.39 eV (18%). At the Si and Ge of a channel, its barriers counted from H₂ in the gas were on average 0.33 eV too low (21%), and its energies to free an H atom 0.48 eV too high (18%). Some of the measured barriers count from H₂ dissolved in the oxide, which could move that first error by 0.1 eV (6%) either way. Those are all in Si, SiGe, SiC or SiO₂, and no other material's, passivant's or step's energy was checked. r²SCAN's anharmonic X–H stretches were on average 2.6% from 12 measured ones, some of them on free surfaces. That failed our check, as it did no better between like cases than predicting no change. Against 10 measured levels of dangling bonds at Si and SiC under SiO₂, HSE06 was 0.58 eV off on average (28% of the gap). That failed our check, as it did no better between like cases than predicting no change. On Si its +1/0 levels were on average 0.31 eV too low (28%), and its 0/−1 levels 0.13 eV too high (12%). On SiC those of a C adatom over a second-layer C, which may not be the measured centre, were 2.01 eV too high (62%). Against 46 measured levels of main-group defects in bulk crystals, placed in the middle of such stacks' channels, HSE06 gave a value for 43, and was 0.13 eV off on average (7% of the gap). That missed our marks, but beat predicting no change between like cases. Against 24 measured levels of transition metals placed likewise, HSE06 was 0.18 eV off on average (13% of the gap). That passed our check. Against 9 measured levels in insulators, which are less surely assigned, HSE06 gave a value for 7, and was 0.54 eV off on average (8% of the insulator's calculated gap), mostly too low. That missed our marks, but beat predicting no change between like cases. Against 36 measured valence offsets at insulators, HSE06 was 0.73 eV off on average (36% of their size), mostly too low. That missed our marks, but beat predicting no change between like cases. HSE06's isotropic hyperfine couplings were a median of 22% from 9 measured ones. That missed our marks, but beat predicting no change between like cases. For SiO₂ on Si(001), the HSE06 barrier for holes from Si into amorphous SiO₂, as a mean over its interfaces, is 0.74 eV (17%) under the median of 4 laboratories' measurements. For SiO₂ on Si(001), the HSE06 barrier for electrons from the valence edge of Si into amorphous SiO₂, as a mean over its interfaces, is 0.49 eV (12%) under the median of 2 laboratories' measurements."], "members": [{"member": "a dangling bond on Si, backed by three O, at H139, 3.1 Å into the amorphous SiO₂ from interface 1, Si(001) under SiO₂", "note": "At mid-gap HSE06 has the charge 0 when bare, and −1 with the passivant. The stack was built round an H atom at this site, so a larger passivant may have less room than one that was there as the insulator grew. With the passivant: In HSE06's charge −1 one of the stack's own H atoms has left its bond (O140–H141), which makes another defect. Its energy and levels include that reaction.", "HSE06": 6.53, "HISS": 6.46, "r²SCAN": 6.84}, {"member": "a dangling bond on Si, backed by three Si (a model of the Pb1 centre), at H136, 0.7 Å into the Si from interface 2, Si(001) under SiO₂", "note": "The stack was built round an H atom at this site, so a larger passivant may have less room than one that was there as the insulator grew. In HSE06 the passivant isn't only a cap, as it also bonds to other atoms: in charge +1 and 0, Si17. Such a charge's energies aren't those of one bond. With the passivant: In HSE06's charge +1 and 0 every held start rebonded, so that the defect left the site at which it was made, or spread into the glass. A level to a charge that stayed includes that rearrangement, which needn't be undone when the carrier returns. With the passivant: In r²SCAN charge 0 lies 0.88 eV lower, by its relaxation alone, once the defect has moved to a site nearby, which r²SCAN's values leave out and the other functionals' include. So its levels and U with that charge don't compare with theirs. With the passivant: In charge 0 the atoms ended in different forms in HSE06 and r²SCAN, so part of their difference is one of structure.", "HSE06": 5.63, "HISS": 5.71, "r²SCAN": 5.35}], "agreement": {"margin": 0.05, "all methods": {"on_each_member's_sign": {"agree": 2, "disagree": 0}, "on_each_pair's_order": {"agree": 1, "disagree": 0}}, "HISS against HSE06": {"on_each_member's_sign": {"agree": 2, "disagree": 0}, "on_each_pair's_order": {"agree": 1, "disagree": 0}, "mean_difference": 0.005, "mean_absolute_difference_as_percent_of_the_mean_size": 1.2, "mean_absolute_difference_in_changes_between_members_as_percent_of_their_mean_size": 16.7}, "r²SCAN against HSE06": {"on_each_member's_sign": {"agree": 2, "disagree": 0}, "on_each_pair's_order": {"agree": 1, "disagree": 0}, "mean_difference": 0.015, "mean_absolute_difference_as_percent_of_the_mean_size": 4.9, "mean_absolute_difference_in_changes_between_members_as_percent_of_their_mean_size": 65.6}}}, {"quantity": "the energy that passivation takes up, in eV, with atoms exchanged with their elements and the Fermi level at mid-gap in Si"}]}